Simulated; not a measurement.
{"material": "AlN with O on 6.25% of the anion sites and compensating vacancies on 2.08% of the cation sites, as a (0001) film at +2% biaxial strain", "series": ["AlN with 3 O on anion sites and 1 cation vacancy, in a cell of 48 formula units, as a film: the strain changes"], "method": "Plane-wave PAW DFT in our DFT code, with static nuclei, in a neutral periodic cell of 48 formula units, Al47N45O3. Structures were searched with the learned potential PET-MAD, which also proposed the steps, and relaxed on r²SCAN+rVV10's forces at the k-point (¼, ¼, ¼). Values in r²SCAN, PBEsol and LDA are each relaxed again in that functional, on its own lattice, and HSE06's are single points on the r²SCAN+rVV10 structures. Energies, gaps and charges are taken on four k-points that include Γ, after a search for lower electronic states, which also tries spin in the main method, and in the others if the gap is narrow. A gap is between the last filled and the first empty level there, a defect's included. The smooth cutoff is centred at 570 eV, or 510 eV in HSE06. The film is a bulk cell with no surfaces, whose plane is held at this strain from the same composition's stress-free wurtzite phase (positive is tensile). Its height is free. Coordinations are Hoppe's effective ones, with their weighted bond lengths. PET-MAD tried each compensating vacancy or guest anion on each site in turn, separately in each stress-free phase. The layered structure is the wurtzite's own cell, relaxed with each column's mean buckling held at zero, so it needn't be a minimum. Two cells' levels are lined up by the mean electrostatic potential at their N atoms. There is no vibrational, surface or interface energy.", "known_errors": ["The checks against measurements give mean differences, for r²SCAN+rVV10 unless another method is named. Our marks were set beforehand. A value's is in brackets, and changes between compositions or stresses have to be within 50% of their size, with 80% going the right way.", "The lattice constant a, against AlScN and GaScN films: 0.8% off on 13 values (mark 1%); the changes are 31% off; 9 of 9 go the right way. This met our marks.", "The ratio c/a, against AlScN, AlBN, GaScN and ZnMgO films: 0.9% off on 20 values (mark 1.5%); the changes are 33% off; 12 of 12 go the right way. This met our marks.", "The HSE06 gap, against AlScN, AlBN, AlYN and ZnMgO films: 12% off on 13 values (mark 10%); the changes are 39% off; 7 of 8 go the right way. This missed our marks.", "The dopant's share past which rock salt is lower than wurtzite, against where it first appears in films: 33% off on 4 values (mark 25%). This missed our marks. It's 49% against 35 to 40% in AlScN, 37% against 58% in ZnMgO, and 19% against 30% in AlCrN.", "Other dopants weren't checked, nor the effects of vacancies or strain.", "VASP's r²SCAN+rVV10 differs by 1% on 7 energies (of 339 meV per formula unit on average).", "In undoped crystals, on 33 energies (of 350 meV per formula unit on average), the differences from the RPA are 3% for r²SCAN+rVV10, 5% for r²SCAN, 9% for PBEsol, 6% for LDA and 4% for HSE06.", "A doped cell's stress-free phases are searched twice, the second time harder. So a lower form may remain.", "Another quasi-random arrangement of the dopants changed 36 energies between phases by 5% on average, and 27 meV per formula unit at most."], "energy_over_the_wurtzite_phase_meV_per_formula_unit": {"layered hexagonal (held flat)": {"r²SCAN+rVV10": 260.4, "r²SCAN": 267.9, "PBEsol": 227.7, "LDA": 228.4, "HSE06": 260.3, "methods_agree_on_the_sign": "yes"}}, "lowest_of_these": {"r²SCAN+rVV10": "wurtzite", "r²SCAN": "wurtzite", "PBEsol": "wurtzite", "LDA": "wurtzite", "HSE06": "wurtzite"}, "changes": {"from": "AlN with O on 6.25% of the anion sites and compensating vacancies on 2.08% of the cation sites, as a (0001) film at 0% biaxial strain", "the layered hexagonal (held flat) phase's energy over the wurtzite phase's, in meV per formula unit": {"r²SCAN+rVV10": -143.8, "r²SCAN": -141.5, "PBEsol": -137.8, "LDA": -144.0, "HSE06": -141.7, "methods_agree_on_the_sign": "yes"}, "the wurtzite phase's gap, in eV": {"r²SCAN+rVV10": -0.22, "r²SCAN": -0.22, "PBEsol": -0.2, "LDA": -0.2, "HSE06": -0.23, "methods_agree_on_the_sign": "yes"}, "the wurtzite phase's last filled and first empty levels, in eV": {"HSE06": [0.06, -0.17]}}, "phases": {"wurtzite": {"search": "PET-MAD relaxed 17 starts, of which 17 kept this phase, and r²SCAN+rVV10 refined 1.", "r²SCAN+rVV10": {"a_A": 3.166, "c_A": 4.901, "c_over_a": 1.548, "mean_u": 0.3884, "least_and_most_buckling_of_a_column_A": [0.36, 0.58], "volume_per_cation_site_A3": 21.27, "by_element": {"Al": {"coordination": 4.0, "bond_A": 1.901, "bader_charge_e": 2.5}, "N": {"coordination": 4.0, "bond_A": 1.905, "bader_charge_e": -2.5}, "O": {"coordination": 3.0, "bond_A": 1.83, "bader_charge_e": -1.75}}, "mean_stress_in_the_plane_GPa": 8.5}, "r²SCAN": {"a_A": 3.17, "c_A": 4.909}, "PBEsol": {"a_A": 3.176, "c_A": 4.905}, "LDA": {"a_A": 3.151, "c_A": 4.866}, "gap_eV": {"r²SCAN+rVV10": 3.67, "r²SCAN": 3.67, "PBEsol": 2.99, "LDA": 3.26, "HSE06": 4.41}, "lowest_sites_found": [{"what": "cation vacancy", "bonded_sites": ["N", "O", "O", "O"]}, {"what": "O", "bonded_sites": ["Al", "Al", "Al", "vacancy"], "nearest_vacancy_A": 1.9}, {"what": "O", "bonded_sites": ["Al", "Al", "Al", "vacancy"], "nearest_vacancy_A": 1.9}, {"what": "O", "bonded_sites": ["Al", "Al", "Al", "vacancy"], "nearest_vacancy_A": 1.9}]}, "layered hexagonal (held flat)": {"r²SCAN+rVV10": {"a_A": 3.166, "c_A": 4.279, "c_over_a": 1.352, "mean_u": 0.5, "least_and_most_buckling_of_a_column_A": [0.0, 0.0], "volume_per_cation_site_A3": 18.57, "by_element": {"Al": {"coordination": 4.0, "bond_A": 1.87, "bader_charge_e": 2.53}, "N": {"coordination": 4.0, "bond_A": 1.873, "bader_charge_e": -2.53}, "O": {"coordination": 2.8, "bond_A": 1.826, "bader_charge_e": -1.76}}, "mean_stress_in_the_plane_GPa": -20.1}, "r²SCAN": {"a_A": 3.17, "c_A": 4.29}, "PBEsol": {"a_A": 3.176, "c_A": 4.288}, "LDA": {"a_A": 3.151, "c_A": 4.241}, "gap_eV": {"r²SCAN+rVV10": 4.2, "r²SCAN": 4.21, "PBEsol": 3.48, "LDA": 3.78, "HSE06": 4.94}, "last_filled_and_first_empty_levels'_shifts_from_the_wurtzite_phase_eV": {"HSE06": [0.39, 0.92]}}}, "r²SCAN+rVV10_structure_of_the_wurtzite_phase": {"cell_A": [[9.498, 0.0, 0.0], [0.0, 10.967, 0.0], [0.0, 0.0, 9.801]], "fractional_positions": {"Al": "0.0000 0.0002 0.9998; 0.1668 0.2497 0.0001; 0.0000 0.1664 0.2499; 0.1664 0.4168 0.2496; 0.0000 0.0000 0.5009; 0.1662 0.2504 0.5003; 0.0000 0.1670 0.7504; 0.1655 0.4170 0.7508; 0.0000 0.5008 0.0001; 0.1682 0.7509 0.9992; 0.0000 0.6673 0.2493; 0.1663 0.9169 0.2508; 0.0000 0.5004 0.4997; 0.1667 0.7501 0.4995; 0.0000 0.6683 0.7500; 0.1656 0.9179 0.7505; 0.3373 0.9981 0.0018; 0.5000 0.2481 0.9994; 0.3328 0.1670 0.2510; 0.5000 0.4164 0.2496; 0.3326 0.0005 0.4986; 0.5000 0.2499 0.4996; 0.3310 0.1679 0.7502; 0.5000 0.4148 0.7500; 0.3339 0.4999 0.9999; 0.5000 0.7538 0.0015; 0.3333 0.6660 0.2509; 0.5000 0.9166 0.2439; 0.3330 0.4993 0.5003; 0.5000 0.7489 0.4986; 0.3332 0.6638 0.7500; 0.6628 0.9981 0.0018; 0.8333 0.2497 0.0001; 0.6672 0.1670 0.2510; 0.8336 0.4168 0.2496; 0.6674 0.0005 0.4986; 0.8338 0.2505 0.5003; 0.6690 0.1679 0.7502; 0.8344 0.4170 0.7508; 0.6661 0.4999 0.9998; 0.8318 0.7509 0.9991; 0.6667 0.6660 0.2509; 0.8336 0.9169 0.2508; 0.6670 0.4993 0.5003; 0.8332 0.7501 0.4995; 0.6668 0.6638 0.7500; 0.8344 0.9179 0.7506", "N": "0.0000 0.9997 0.1939; 0.1665 0.2503 0.1941; 0.0000 0.1664 0.4441; 0.1663 0.4168 0.4436; 0.0000 0.9999 0.6947; 0.1654 0.2516 0.6942; 0.0000 0.1669 0.9441; 0.1664 0.4169 0.9445; 0.0000 0.5007 0.1939; 0.1671 0.7502 0.1935; 0.0000 0.6672 0.4440; 0.1664 0.9162 0.4450; 0.0000 0.5020 0.6939; 0.1698 0.7517 0.6937; 0.0000 0.6679 0.9434; 0.1678 0.9178 0.9427; 0.3305 0.0016 0.1984; 0.5000 0.2495 0.1937; 0.3334 0.1674 0.4451; 0.5000 0.4165 0.4441; 0.5000 0.2462 0.6936; 0.3326 0.1654 0.9424; 0.5000 0.4153 0.9437; 0.3332 0.4997 0.1939; 0.5000 0.7469 0.1983; 0.3326 0.6662 0.4452; 0.5000 0.9165 0.4488; 0.3326 0.4976 0.6942; 0.3349 0.6665 0.9422; 0.5000 0.9166 0.9660; 0.6695 0.0016 0.1984; 0.8335 0.2503 0.1941; 0.6666 0.1674 0.4452; 0.8337 0.4168 0.4436; 0.8346 0.2516 0.6942; 0.6674 0.1654 0.9424; 0.8336 0.4169 0.9445; 0.6668 0.4997 0.1939; 0.8328 0.7502 0.1935; 0.6674 0.6662 0.4451; 0.8336 0.9163 0.4450; 0.6674 0.4976 0.6942; 0.8302 0.7517 0.6937; 0.6651 0.6666 0.9422; 0.8323 0.9178 0.9427", "O": "0.3069 0.0136 0.6836; 0.5000 0.7222 0.6835; 0.6930 0.0136 0.6836"}}, "run_times": ["one phase's search with PET-MAD, and its r²SCAN+rVV10 relaxations in our DFT code, 2 runs (95 atoms): 491 to 1,293 s each on 8 vCPUs (AMD EPYC).", "one phase's r²SCAN+rVV10 relaxations in our DFT code as a clamped film, with starts and steps from PET-MAD (95 atoms): 116 s on 8 vCPUs (Intel Xeon).", "one route's r²SCAN+rVV10 relaxations and elastic bands in our DFT code, with starts and steps from PET-MAD (95 atoms): 449 s on 8 vCPUs (AMD EPYC 9755).", "r²SCAN+rVV10 single points in our DFT code, with a search for lower electronic states and Bader charges (95 atoms): 263 s on 8 vCPUs (AMD EPYC 9755).", "the phases, bands and saddle relaxed again in r²SCAN, in our DFT code, with steps from PET-MAD (95 atoms): 292 s on 8 vCPUs (AMD EPYC 9755).", "r²SCAN single points in our DFT code, with a search for lower electronic states (95 atoms): 46 s on 8 vCPUs (AMD EPYC 9755).", "the phases, bands and saddle relaxed again in PBEsol, in our DFT code, with steps from PET-MAD (95 atoms): 217 s on 8 vCPUs (AMD EPYC 9755).", "PBEsol single points in our DFT code, with a search for lower electronic states (95 atoms): 49 s on 8 vCPUs (AMD EPYC 9755).", "the phases, bands and saddle relaxed again in LDA, in our DFT code, with steps from PET-MAD (95 atoms): 215 s on 8 vCPUs (AMD EPYC 9755).", "LDA single points in our DFT code, with a search for lower electronic states (95 atoms): 38 s on 8 vCPUs (AMD EPYC 9755).", "HSE06 single points in our DFT code, with a search for lower electronic states (95 atoms): 21 s on one H100."]}